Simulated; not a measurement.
{"formula": "Zn2SeS", "space_group": "R3m", "property": "spin–orbit splittings at the band edges", "method": {"name": "r²SCAN with spin–orbit coupling", "program": "dft", "known_error": "In our tests on 11 semiconductors with no atom heavier than tellurium, r²SCAN's split-off energies were typically 5% under the measured ones (in Carrier and Wei, arXiv:cond-mat/0403409), while its gaps are usually too narrow, and its spin splittings have had only one test against measurement (Sakano et al., arXiv:1205.3005)."}, "notes": ["The bands, and so the gap, were made self-consistent with spin–orbit coupling, with no atom moved.", "The remaining notes are on the crystal's structure and ground state.", "The gap in r²SCAN is typically 20 to 30% too narrow, by our tests."], "structure": {"cell": {"a": 3.908, "c": 19.163}, "sites": [["Zn", "3a", 0, 0, 0], ["Zn", "3a", 0, 0, 0.4926], ["Se", "3a", 0, 0, 0.6207], ["S", "3a", 0, 0, 0.1216]], "relaxed_in": "r²SCAN", "starting_structure": "a calculated one from the Materials Project"}, "values": {"r²SCAN_gap_without_the_coupling_eV": 2.03, "r²SCAN_gap_with_the_coupling_eV": 1.93, "valence_top_at": "Γ", "conduction_bottom_at": "Γ", "valence_split_off_energy_eV": 0.27, "valence_spin_splitting_meV": 0, "valence_spin_splitting_coefficient_α_eV_Å": "under 0.05", "conduction_spin_splitting_meV": 0, "conduction_spin_splitting_coefficient_α_eV_Å": "under 0.05"}, "ground_state": {"method": "r²SCAN", "program": "dft", "energy_above_hull_meV_per_atom": 13, "magnetic_order": "none"}, "notes_on_the_results": {"notes": ["Without the coupling, the valence edge at Γ has three levels within 202 meV. With it, the second pair of levels there lies 135 meV lower than the first, and the third 386 meV lower. That fits one threefold level which the crystal field has split, with a split-off energy of 266 meV, though the levels' orbitals weren't examined.", "Without the coupling, the conduction edge isn't a threefold level that lies clear of the other bands, so it gets no split-off energy.", "Spins at the valence edge: the band's two branches lie within 1 meV of each other. Near Γ they have no splitting that is linear in k, or one with a coefficient under 0.05 eV Å.", "Spins at the conduction edge: the band's two branches lie within 1 meV of each other. Near Γ they have no splitting that is linear in k, or one with a coefficient under 0.05 eV Å."]}, "run_times": {"this_property": ["r²SCAN+SOC single point with band energies (4 atoms, 108 k-points, with a search for the band edges over many further k-points): 14 s on 4 vCPUs (AMD EPYC)."]}}